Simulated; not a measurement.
{"formula": "TiWCrMn", "space_group": "F-43m", "property": "magnetic ground state among collinear orders", "method": {"name": "r²SCAN", "program": "dft", "known_error": "On metals of V to Ni other than oxides and halides in our tests, it told rightly whether a magnet has a net moment or is an antiferromagnet in 82 of 96, made strong magnets' net moments 14% too large on average, and gave moments to 13 of 22 that have no magnetic order. Its competing phases and elements may have used any of our builds. Put on one zero, their energies agreed within 0.13 meV per atom in nine of ten, but about one magnetic run in fifty ended in another state."}, "notes": ["The moments are spins alone, and a site's is that within a sphere whose radius is about 0.4 of its atom's shortest bond.", "The values with spin–orbit coupling rest on a further run, with no atom moved and the spins started along c. All the others leave it out.", "Moments that are too large can reverse the polarisation's sign, as they do in iron.", "r²SCAN puts the magnetic metals Cr, Fe and Co too low in energy beside many of their compounds, so one that has been made can seem unstable, most of all where that element is among its competing phases.", "In our tests r²SCAN made most magnetic metals' net moments too large, a few by over half. A weak moment can be several times too large, and even a large one may not be real."], "caution": "Some of these results are doubtful; see the notes after them.", "structure": {"cell": {"a": 5.983}, "sites": [["Ti", "4a", 0, 0, 0], ["W", "4b", 0.5, 0.5, 0.5], ["Cr", "4c", 0.25, 0.25, 0.25], ["Mn", "4d", 0.75, 0.75, 0.75]], "relaxed_in": "r²SCAN", "starting_structure": "a calculated one from the Alexandria database"}, "values": {"magnetic_order": "ferromagnetic", "kind_of_order_is_decided_in_this_method": true, "net_moment_μB_per_formula_unit": 0.8, "magnetisation_T": 0.17, "site_moments_μB": {"Ti": -0.32, "W": -0.32, "Cr": 0.83, "Mn": 0.8}, "spin_polarisation_at_fermi_level_percent": -73, "with_spin_orbit": {"sizes_of_spin_moments_μB": {"Ti": 0.32, "W": 0.32, "Cr": 0.82, "Mn": 0.8}, "net_spin_moment_μB_per_formula_unit": 0.8}, "without_it_on_the_same_k_points": {"sizes_of_spin_moments_μB": {"Ti": 0.32, "W": 0.32, "Cr": 0.83, "Mn": 0.8}, "net_spin_moment_μB_per_formula_unit": 0.81}, "list_of_orders": [{"order": "parallel spins", "energy_meV_per_magnetic_atom": 0}, {"order": "no moments", "energy_meV_per_magnetic_atom": 28}]}, "ground_state": {"method": "r²SCAN", "program": "dft", "energy_above_hull_meV_per_atom": 97}, "notes_on_the_results": {"notes": ["By their coarse meshes of k-points, the list's energies can be several meV off.", "The polarisation is averaged over about 0.1 eV, and is negative since it favours the minority spin.", "The opposed moments on Ti and W are too small to count in the order's name, and over 0.5 μB they would make it ferrimagnetic.", "This is the lowest state found from 27 collinear starts. The list's distances and energies, per Cr or Mn atom, are from rougher runs with fewer k-points, on the structure relaxed from parallel spins. With the two compared states relaxed and with the full k-points, the best other state lies 27 meV per Cr or Mn atom higher."]}}